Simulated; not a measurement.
{"formula": "Rb2LiVBr6", "space_group": "C2/m", "property": "altermagnetism and spin splitting", "method": {"name": "r²SCAN+U+rVV10 (U = 1 eV on V)", "program": "dft", "known_error": "Its classing of a given order agreed with a second analysis for all 137 antiferromagnets in our tests, so it is as sure as the calculated order and structure."}, "notes": ["These values belong to the calculated collinear order, which may well not be the real one, and another order would have others.", "The remaining notes are on the crystal's structure and ground state.", "In our tests on five chlorides and bromides, the gap in r²SCAN with a U was up to 1.5 eV too narrow.", "r²SCAN+U+rVV10 can choose the wrong magnetic order, or give one to a crystal that really has none.", "With a U, an order of the d orbitals can distort a crystal far more than it really does."], "values": {"is_altermagnet": false, "largest_spin_moment_within_a_sphere_μB": 1.84}, "structure": {"cell": {"a": 12.657, "b": 7.33, "c": 6.323, "beta": 94.07}, "sites": [["Rb", "4i", 0.3307, 0, 0.2603], ["Li", "2a", 0, 0, 0], ["V", "2c", 0, 0, 0.5], ["Br", "4i", 0.1646, 0, 0.7613], ["Br", "8j", 0.0812, 0.2452, 0.2766]], "relaxed_in": "r²SCAN+U+rVV10 (U = 1 eV on V)", "starting_structure": "a calculated one, made by putting other elements into a structure from the Materials Project or the Crystallography Open Database and relaxing it with the learned potential PET-OMat"}, "ground_state": {"method": "r²SCAN+U+rVV10", "program": "dft", "energy_above_hull_meV_per_atom": 0, "magnetic_order": "antiferromagnetic"}, "notes_on_the_results": {"notes": ["In the calculated order, spins are opposed in all of the V–V pairs at 6.32 Å and in half at 7.31 Å. The real crystal's pattern can be another.", "It isn't an altermagnet, since a translation takes one spin's atoms to the other's, which makes the two spins' bands the same at every k-point. None of the orders that were searched is one.", "The remaining notes are on the crystal's structure and ground state.", "The crystal's relaxation began in space group P-3m1 with 10 atoms in the primitive cell, and didn't keep that symmetry."]}}